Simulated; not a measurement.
{"formula": "Sr3FeN3", "space_group": "P6_3/m", "property": "orbital make-up of the electronic states", "method": {"name": "r²SCAN, with Löwdin's projections of the states", "program": "our DFT code", "known_error": "In our tests on 61 crystals, our DFT code and VASP agreed within 0.05 eV on a centre and 1 point on a share nine times in ten, but another choice of orbitals often changes a share by 10 to 60% of itself, and typically moves a centre by 0.1 eV, or by 0.3 for an early metal's d and 0.7 for a metal's p."}, "notes": ["Our DFT code projects the states on free atoms' orbitals, made orthogonal by Löwdin's method, and our own script averages over energy, so counts and shares are approximate.", "A shell's centre is the mean energy of the middle 80% of its filled states, over all its element's atoms, and its marks are the means around their 10% and 90% points. Its count includes its share of the bonds, so a formally empty shell has one too.", "What a shell has below the lowest energy that is counted, as in the 2s bands of N, O and F, is left out, so its count can be short.", "Energies are from the Fermi level, and states are counted down to −12 eV. A shell may have gaps between its marks, so its centre is a mean and needn't be a level. Weight in a distant band can pull a mark far out, and the centre too.", "Densities of states are of both spins, and are converged to about 5%, except beside narrow peaks and in dips. Those at the Fermi level are averaged over about 0.1 eV, so beside a steep edge they take in its tail.", "The rest of the states lies in shells that aren't named, such as most elements' outer s, or in no orbital, as between the atoms. Most metals' empty p shells aren't projected on, so their neighbours' counts and shares take in part of that weight.", "The empty d shell of Sr is projected on for the shares, and not for the counts.", "The d shell of Sr is wide enough to take in part of the neighbours' states, so its weight at the Fermi level can be too high.", "The remaining notes are on the crystal's structure and ground state.", "r²SCAN can give a metal moments that are too large, or that the real one lacks, and can choose the wrong order."], "caution": "Some of these results are doubtful; see the notes after them.", "structure": {"cell": {"a": 7.612, "c": 5.284}, "sites": [["Sr", "6h", 0.3602, 0.0848, 0.25], ["Fe", "2c", "1/3", "2/3", 0.25], ["N", "6h", 0.1171, 0.6887, 0.25]], "relaxed_in": "r²SCAN", "starting_structure": "a calculated one from the Materials Project"}, "values": {"filled_shells": {"Fe 3d": {"electrons_per_atom": 6.2, "centre_eV": -4.03, "lower_mark_eV": -5.7, "upper_mark_eV": -1.6}, "N 2p": {"electrons_per_atom": 4.5, "centre_eV": -3.65, "lower_mark_eV": -5.2, "upper_mark_eV": -2.0}}, "states_at_the_fermi_level_per_eV_per_atom": 0.029, "mean_states_per_eV_per_atom_in_ranges_from_the_fermi_level": {"−1.5 to 0 eV": 0.21, "−0.3 to 0 eV": 0.015, "0 to 0.3 eV": 0.34, "0 to 1.5 eV": 0.59}, "shares_at_the_fermi_level_percent": {"N 2p": 34, "Sr 4d": 31, "Fe 3d": 27, "the rest": 8}, "states_at_the_fermi_level_per_eV_per_atom_of_its_element": {"Sr 4d": 0.021, "Fe 3d": 0.055, "N 2p": 0.023}}, "ground_state": {"method": "r²SCAN", "program": "our DFT code", "energy_above_hull_meV_per_atom": 0, "magnetic_order": "antiferromagnetic"}, "notes_on_the_results": {"notes": ["Averaged over about 0.1 eV, the curve that gives the ranges' means has 0.078 at its own Fermi level, so the figures at the Fermi level depend much on how the states are smeared and sampled.", "Within 1.5 eV of the Fermi level the density of states, per eV and atom and averaged over about 0.1 eV, is highest (1.11) at +0.90 eV. It stays above half of that from +0.73 to +1.38 eV. Within 1.5 eV of the Fermi level it is lowest (0.015) at −0.15 eV.", "The remaining notes are on the crystal's structure and ground state.", "The ground state's bands, in r²SCAN, touch or overlap only slightly, and that functional can close a real gap."]}, "run_times": {"this_property": ["Our DFT code, r²SCAN single point with density of states, 2 runs (14 atoms, 252 k-points, 1,300-point k-mesh for the density of states, spin-polarised): 93 to 96 s each on 16 vCPUs (AMD EPYC).", "Of these, the runs added for the analysis of the shells (methods run: r²SCAN) used 26 vCPU-minutes.", "Of these, the runs added for the analysis of the Fermi level (methods run: r²SCAN) used 25 vCPU-minutes.", "A calculation may also rest on runs that weren't added for it."]}}